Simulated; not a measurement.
{"formula": "RaBe2Si2O7", "space_group": "Pmn2_1", "property": "electric field gradients and quadrupole couplings", "method": {"name": "r²SCAN", "program": "dft", "known_error": "In our tests on 74 crystals, 83 quadrupole couplings of various elements lay typically 10% from the measured ones, and within 25% four times in five, though small ones can be far off."}, "notes": ["The gradients are for atoms at rest. Vzz is the tensor's principal value of largest size. A coupling is the size of eQVzz/h, for the isotope's tabulated quadrupole moment Q (Stone, IAEA, INDC(NDS)-0833, 2021). A site's number counts its element's sites in the structure's order.", "We haven't compared a gradient at Ra with measurement, so the known error doesn't cover it.", "The values leave out spin–orbit coupling.", "The remaining notes are on the crystal's structure and ground state.", "Nearly all the compounds of Ra from which the hull is built are copies of like elements' compounds, so a missing competing phase is likelier than usual.", "The gap in r²SCAN is typically 20 to 30% too narrow, by our tests."], "caution": "Some of these results are doubtful; see the notes after them.", "structure": {"cell": {"a": 11.746, "b": 4.97, "c": 4.717}, "sites": [["Ra", "2a", 0, 0.2078, 0], ["Be", "4b", 0.2486, 0.8307, 0.007], ["Si", "4b", 0.1291, 0.6769, 0.5217], ["O", "2a", 0, 0.7662, 0.4126], ["O", "4b", 0.134, 0.7348, 0.8573], ["O", "4b", 0.1428, 0.3604, 0.4571], ["O", "4b", 0.2202, 0.8707, 0.3555]], "relaxed_in": "r²SCAN", "starting_structure": "a guess, made by putting other elements into another crystal's structure, with its cell estimated from like compounds, by learned potentials and a fit to DFT's volumes"}, "values": {"sites": {"Ra": {"Vzz_1e21_V_per_m2": -9.92, "asymmetry": 0.11}, "Be": {"Vzz_1e21_V_per_m2": -0.24, "asymmetry": 0.55, "isotope": "9Be", "quadrupole_coupling_size_MHz": 0.305, "highest_NQR_line_MHz": 0.16}, "Si": {"Vzz_1e21_V_per_m2": 2.48, "asymmetry": 0.48}, "O1": {"Vzz_1e21_V_per_m2": 7.59, "asymmetry": 0.4, "Vzz_axis": "along a", "isotope": "17O", "quadrupole_coupling_size_MHz": 4.7, "highest_NQR_line_MHz": 1.37}, "O2": {"Vzz_1e21_V_per_m2": 4.8, "asymmetry": 0.35, "Vzz_axis": "at 46° to its shortest bond (to Be)", "isotope": "17O", "quadrupole_coupling_size_MHz": 2.97, "highest_NQR_line_MHz": 0.87}, "O3": {"Vzz_1e21_V_per_m2": 5.0, "asymmetry": 0.31, "Vzz_axis": "at 13° to its shortest bond (to Si)", "isotope": "17O", "quadrupole_coupling_size_MHz": 3.1, "highest_NQR_line_MHz": 0.911}, "O4": {"Vzz_1e21_V_per_m2": -5.19, "asymmetry": 0.86, "Vzz_axis": "at 87° to its shortest bond (to Si)", "isotope": "17O", "quadrupole_coupling_size_MHz": 3.21, "highest_NQR_line_MHz": 0.869}}}, "ground_state": {"method": "r²SCAN", "program": "dft", "energy_above_hull_meV_per_atom": 0, "magnetic_order": "none"}, "notes_on_the_results": {"notes": ["By Löwdin's projections, O1's p orbital along the axis of Vzz holds 1.59 electrons, and the two across it 1.78 each on average; O3's p orbital along the axis of Vzz holds 1.61 electrons, and the two across it 1.75 each on average; O4's p orbital along the axis of Vzz holds 1.79 electrons, and the two across it 1.65 each on average. These counts move charge from anions to cations, so they compare only between sites with like neighbours, and to about 0.03 electron. In our tests an imbalance of under 0.2 electron followed the gradient poorly.", "Where the asymmetry is near 1, Vzz's sign and axis say little."]}, "run_times": {"this_property": ["r²SCAN single point with electric field gradients (24 atoms, 128 k-points): 70 s on 4 vCPUs (Intel Xeon).", "r²SCAN single point (24 atoms, 128 k-points): 1.7 min on 4 vCPUs (Intel Xeon).", "Together these used 11 vCPU-minutes."]}}